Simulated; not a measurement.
{"formula": "Mn3Ir", "space_group": "P6_3/mmc", "property": "electron–phonon coupling and superconductivity", "method": {"name": "An attempt at harmonic phonons and their coupling to the electrons by linear response in r²SCAN, without spin–orbit coupling, and then at the isotropic Eliashberg equations, with an assumed μ* of 0.13, the conventional value (arXiv:cond-mat/9604124), which we take at the phonons' root mean square energy", "program": "dft", "known_error": "In our tests on 39 superconductors it gave 0.3 to 5.5 times the measured transition temperature, and typically 1.3 times, on 20 its λ was typically 1.5 times the value inferred from experiment, and a few metals that hardly superconduct, or don't, got transitions of up to 12 K."}, "notes": ["The DFT code relaxed the crystal again in r²SCAN, where its volume is 19.3% smaller, its cell's proportions change by 4% and its atoms move by up to 0.13 Å. Linear response gave its harmonic phonons and their coupling to the electrons, on a mesh that stands for a supercell 12 Å wide. The electrons' smearing of 0.4 eV, with which the phonons were calculated, can hide a weak charge-density wave. For the sums over the Fermi surface, the phonons and their coupling were interpolated onto a much denser mesh.", "The remaining notes are on the crystal's structure and ground state.", "r²SCAN can give a metal moments that are too large, or that the real one lacks, and can choose the wrong order.", "r²SCAN's large moments on Mn made several metals' volumes over 5% too large in our tests."], "caution": "The crystal's structure or ground state is in some doubt; see the notes after the results.", "structure": {"cell": {"a": 5.433, "c": 4.42}, "sites": [["Mn", "6h", 0.8305, 0.661, 0.25], ["Ir", "2c", "1/3", "2/3", 0.25]], "relaxed_in": "r²SCAN", "starting_structure": "a calculated one from the Materials Project"}, "values": {"electron_phonon_coupling_lambda": null, "superconducting_temperature_K": null}, "ground_state": {"method": "r²SCAN", "program": "dft", "energy_above_hull_meV_per_atom": 28, "magnetic_order": "ferrimagnetic"}, "notes_on_the_results": {"notes": ["No value is given. The ground state has moments, which a run in PBEsol didn't keep, and this calculation is of the crystal without them.", "The run for the linear response has 2.6 times as many states at the Fermi level as the ground state's, so its coupling could be that of another state. Relaxed again, its volume is 19.3% smaller, its cell's proportions change by 4% and its atoms move by up to 0.13 Å. The run's numbers follow all the same. They may be far off.", "Coupling: λ = 1.03, with 1.36 states per eV per atom at r²SCAN's Fermi level. The density of states is averaged over much less than 0.1 eV, and a mean over that range differs from it. The phonons that couple have a logarithmic mean of 22.9 meV and a root mean square of 26.6 meV, so λ⟨ω²⟩ = 728 meV². That product goes inversely as the mass of the atoms that move, so it weighs light atoms most, and compares the strength of scattering only between crystals of like masses. The highest phonon is 38.9 meV.", "Phonons under 26.2 meV give half of λ. By wavevector, the 36% of the zone that couples most strongly gives half. The three lowest of the 24 branches give 21%. By the atoms that move, Mn gives 0.75 and Ir gives 0.28.", "Transition: the isotropic Eliashberg equations give 16.4 K with an assumed repulsion of μ* = 0.13 at the phonons' root mean square energy, 19.7 K with 0.10 and 13.5 K with 0.16. McMillan's formula gives 16.6 K, and Allen and Dynes's 17.6 K.", "The anisotropic equations, which let the gap vary over the Fermi surface as it can in a clean crystal, and follow the density of states away from the Fermi level, give 17.2 K. At a quarter of that temperature, the middle 90% of the states at the Fermi level have gaps of 2.34 to 3.29 meV, a spread of 33% of their mean.", "The coupling makes the electrons 1 + λ = 2.03 times as heavy, and with that their heat capacity over the temperature is γ = 25.96 mJ/(mol K²) per formula unit. The bands alone give a plasma energy of E = 5.4 eV and a Fermi speed of v = 0.30 × 10⁶ m/s, in the mean over directions. Without defects, the London penetration depth is then ħc√(1 + λ)/E = 52 nm. Mitrović's fit gives a superconducting gap of Δ = 2.75 meV for the isotropic transition, and so a coherence length of ħv/(πΔ(1 + λ)) = 11.4 nm.", "With an eighth of the points on the mesh for the Fermi surface, λ comes out within 1%, and the transition 0.2 K lower. The full mesh's density of states is within 3% of the converged one. The phonons' own mesh wasn't refined. The phonons were calculated directly at none of the wavevectors that would double the primitive cell, so an instability there could be missed.", "The Fermi level lies on a narrow peak, where the density of states is 38% above its mean over about 0.2 eV either way. The smeared phonons don't feel that peak, and scattering would wash it out, so λ may be too high. Spin fluctuations are left out, and if they are strong here they would lower the transition, or remove it. Spin–orbit coupling is left out, which may matter with Ir.", "The remaining notes are on the crystal's structure and ground state.", "The crystal lies 28 meV per atom above another structure of this formula, one built by analogy with a form of Re₃Ir, in space group Pm-3m.", "A non-collinear magnetic order, of which none was calculated, is likely to be lower.", "In its magnetic order, a distortion strains the crystal by up to 1.0% and shifts atoms by up to 0.06 Å, which is averaged out in the structure that is given."]}, "run_times": {"this_property": ["r²SCAN single point, 2 runs (8 atoms): 5 s (5×5×5 k-mesh) and 13 s (1,200 k-points) on 4 vCPUs (AMD EPYC).", "r²SCAN relaxation, 2 runs (8 atoms): 14 s (576 k-points, 5 steps) and 16 s (441 k-points, 8 steps) on 4 vCPUs (AMD EPYC).", "r²SCAN DFPT electron–phonon coupling with its ground state, Boltzmann resistivity and Eliashberg equations (8 atoms, 9×9×9 k-mesh, 3×3×3 q-mesh, 20×20×20 fine k- and q-mesh): 12 min on 60 vCPUs (Intel Xeon).", "Together these used 12 vCPU-hours."]}}